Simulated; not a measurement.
{"formula": "LaIr2Sn2", "space_group": "I4/mmm", "property": "relaxed structure and formation energy", "method": {"name": "r²SCAN", "program": "dft", "known_error": "On alloys and other crystals with few anions or none in our tests, it missed measured formation enthalpies by 0.05 eV per atom and volumes by 1.5% on average. Its competing phases and elements may have used any of our builds. Put on one zero, their energies agreed within 0.13 meV per atom in nine of ten, but about one magnetic run in fifty ended in another state."}, "notes": ["A learned potential took the relaxation's first steps, and DFT finished it. No distortion of lower symmetry was looked for, except any that an order of spins or orbitals brings, so the crystal may be unstable against one.", "The values with spin–orbit coupling rest on a further run, with no atom moved. All the others leave it out.", "The hull is built from a list of measured and predicted phases of these elements, in the same method. Most of those were relaxed by a learned potential and then loosely by DFT, which in a few left the potential's cell as it was.", "In our tests the cohesive energies of 22 transition metals missed by 0.4 eV per atom on average, and a compound carries its elements' errors in proportion.", "The states at the Fermi level are averaged over about 0.1 eV.", "The formation energy is relative to double hcp La, fcc Ir and grey Sn.", "r²SCAN puts grey tin, the reference for Sn, about 0.1 eV per atom too far below white tin, the metal (against the real difference in Mehl et al., arXiv:2010.07168). So a metal's formation energy can be about 0.1 eV too high for each Sn atom, as our fit to measured intermetallics also finds, with a wide scatter. That changes its energy above the hull only where elemental Sn is a competing phase."], "values": {"formation_energy_eV_per_atom": -0.615, "energy_above_hull_meV_per_atom": 65, "cohesive_energy_eV_per_atom": 5.55, "band_gap_eV": 0.0, "states_at_fermi_level_per_eV_per_atom": 0.68, "unenhanced_sommerfeld_coefficient_mJ_per_K2_per_mol_of_atoms": 1.6, "density_g_per_cm3": 11.43, "volume_Å3_per_atom": 22.11, "magnetic_order": "none", "formation_energy_with_spin_orbit_eV_per_atom": -0.609, "band_gap_with_spin_orbit_eV": 0.0, "states_at_fermi_level_with_spin_orbit_per_eV_per_atom": 0.68, "dimensions_of_bonding": 3, "is_polar": false, "nearest_neighbours_Å": {"Ir–Ir": 2.5, "Ir–Sn": 2.7, "La–Ir": 3.41}, "neighbours": {"La": "8 Ir at 3.41 Å and 8 Sn at 3.55 Å", "Ir": "1 Ir at 2.50 Å, 4 Sn at 2.70 Å and 4 La at 3.41 Å", "Sn": "4 Ir at 2.70 Å, 4 Sn at 3.17 Å and 4 La at 3.55 Å [distorted cuboctahedron]"}, "lowest_mixture_of_other_formulas": [{"formula": "LaIr2Sn4", "space_group": "Pnma", "share_of_atoms": 0.7, "formation_energy_eV_per_atom": -0.604, "structure_is_by_analogy": true}, {"formula": "LaIr2", "space_group": "Fd-3m", "share_of_atoms": 0.3, "formation_energy_eV_per_atom": -0.781, "structure_is_from": "the Materials Project"}], "energy_above_that_mixture_meV_per_atom": 42}, "structure": {"cell": {"a": 4.486, "c": 10.983}, "sites": [["La", "2a", 0, 0, 0], ["Ir", "4e", 0, 0, 0.386], ["Sn", "4d", 0, 0.5, 0.25]], "relaxed_in": "r²SCAN", "before_relaxation": {"source": "a calculated one from the Alexandria database", "space_group": "I4/mmm", "cell": {"a": 4.512, "c": 11.079}, "sites": [["La", "2a", 0, 0, 0], ["Ir", "4e", 0, 0, 0.3862], ["Sn", "4d", 0, 0.5, 0.25]]}}, "notes_on_the_results": {"notes": ["The crystal lies 65 meV per atom above another structure of this formula, one built by analogy with a form of LaIr₂Ge₂, in space group P4/nmm. That structure has a formation energy of −0.680 eV per atom and 21.9 Å³ per atom, and is listed with 10 atoms in its primitive cell. On its own mesh of k-points, that structure's gap is zero in r²SCAN.", "No lower state came from starting with parallel or opposed spins."]}, "run_times": {"relaxation_and_ground_state": ["The learned potential PET-MAD, first guess at the structure, which DFT may not use (5 atoms): 13 s on 4 vCPUs (AMD EPYC).", "r²SCAN single point, 11 runs: from 8 s (5 atoms, 288 k-points, light settings) to 26 s (10 atoms, 144 k-points, spin-polarised, light settings) on 4 vCPUs (Intel Xeon), summing to 2.9 min.", "r²SCAN relaxation (5 atoms, 400 k-points, 4 steps): 14 s on 4 vCPUs (Intel Xeon).", "r²SCAN relaxation (5 atoms, 864 k-points, 4 steps): 8 s on 16 vCPUs (Intel Xeon).", "r²SCAN single point with band energies (5 atoms, 400 k-points, bands at 184 k-points): 23 s on 4 vCPUs (Intel Xeon).", "r²SCAN single point with density of states (5 atoms, 243 k-points, 1,944-point k-mesh for the density of states): 11 s on 4 vCPUs (Intel Xeon).", "r²SCAN+SOC single point with density of states (5 atoms, 243 k-points, 1,944-point k-mesh for the density of states): 13 s on 16 vCPUs (Intel Xeon).", "Together these used 21 vCPU-minutes."]}}